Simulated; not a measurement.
{"formula": "Ag2PbGeF8", "space_group": "P2/m", "property": "refractive index and optical absorption", "method": {"name": "r²SCAN by independent particles, moved to HSE06's gap, without excitons, local fields, phonons or spin–orbit coupling", "program": "dft", "known_error": "In our tests on 54 crystals with direct gaps over 1.2 eV, it missed the refractive index measured below the gap by 3% on average, while Abbe numbers were about a quarter too high, and absorption near the edge was often only half the measured."}, "notes": ["If p, d or f levels of Pb form a band edge, spin–orbit coupling mixes them, which can brighten a weak or forbidden transition, though not one that parity forbids, and can shrink the spread between polarisations.", "The onsets share the error of HSE06's gap. In our tests on ten halides of Tl or Pb, HSE06 without spin–orbit coupling missed the measured gap by 0.3 eV on average, either way.", "In our tests on five halides of Tl or Pb, HSE06's gap with the coupling was 0.4 to 1.0 eV narrower than the measured one.", "Coordinates of k are in the reciprocal axes of the conventional cell.", "The remaining notes are on the crystal's structure and ground state.", "r²SCAN puts Cu's and Ag's filled d levels too high, so such a compound's gap is typically 1 to 2 eV too narrow, and can close.", "With spin–orbit coupling a gap in r²SCAN is usually too narrow, so it needn't be nearer the real one than the gap without."], "caution": "Some of these results are doubtful; see the notes after them.", "values": {"refractive_index_at_long_wavelengths": 1.64, "electronic_permittivity": 2.7, "refractive_index_at_589_nm": 1.66, "refractive_index_at_589_nm_by_polarisation": {"at 26° from c": 1.65, "along b": 1.66, "at 34° from a": 1.69}, "birefringence_at_long_wavelengths": 0.035, "birefringence_at_589_nm": 0.036, "abbe_number": 44, "onset_of_direct_absorption_at_1_per_μm_eV": 4.37, "onset_above_band_gap_eV": 0.57, "onset_of_direct_absorption_at_10_per_μm_eV": 6.35, "direct_absorption_at_589_nm_per_μm": 0, "efficiency_of_an_ideal_solar_cell_0.5_μm_thick_by_direct_absorption_percent": 0.0}, "structure": {"cell": {"a": 4.388, "b": 7.346, "c": 5.525, "beta": 98.11}, "sites": [["Ag", "2i", 0, 0.2559, 0], ["Pb", "1g", 0.5, 0, 0.5], ["Ge", "1h", 0.5, 0.5, 0.5], ["F", "2m", -0.0193, 0, 0.2557], ["F", "2n", 0.1425, 0.5, 0.2999], ["F", "4o", 0.3795, 0.3185, 0.6897]], "relaxed_in": "r²SCAN", "starting_structure": "a calculated one from the Alexandria database"}, "ground_state": {"method": "r²SCAN", "program": "dft", "energy_above_hull_meV_per_atom": 51, "magnetic_order": "none"}, "notes_on_the_results": {"notes": ["Every transition is moved up by 1.42 eV, which makes the least direct gap 3.87 eV, as in HSE06. The band gap in HSE06 is 3.79 eV, and without phonons nothing is absorbed between the two.", "The transition across r²SCAN's least direct gap, at the zone-boundary point k = (0, 0, 0.5), is forbidden or nearly so: its Kane energy 2|p|²/m is under 0.01 eV. The first transition at that point whose mean Kane energy is 1 eV or more lies 2.48 eV higher.", "Direct absorption that is under 1 per μm, but can still matter in a thick piece, begins at the least direct gap of 3.87 eV.", "Some polarisation reaches 1 per μm at 4.31 eV, and at 5.13 eV all of them do, a spread of 0.82 eV. The first polarisation lies nearly perpendicular to the ab plane and the last along b, 90° apart.", "Up to 11 eV, the mean ε₂, smoothed by 0.1 eV, has peaks of 1.9 at 7.0 eV, 2.1 at 8.7 eV and 2.0 at 10.0 eV.", "Spin–orbit coupling, which is left out, narrows the least direct gap by 0.26 eV, and may move the onsets by as much."]}, "run_times": {"this_property": ["HSE06 single point with band energies (12 atoms, 48 k-points, bands at 4 k-points): 23 s on 16 vCPUs (Intel Xeon).", "r²SCAN single point with independent-particle optics (12 atoms, 90 k-points, 99 bands, k·p interpolation between the k-points): 61 s on 4 vCPUs (Intel Xeon).", "r²SCAN single point with independent-particle optics (12 atoms, 90 k-points, 1 k-point for the optics, 18 empty bands): 19 s on 4 vCPUs (Intel Xeon).", "Together these used 11 vCPU-minutes."]}}